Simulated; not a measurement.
{"fragment": "CH3CH2O", "formula": "C2H5O", "covered_by": "dmbd*, 2 in the cell, or 1.3 a nm²", "abbreviations": {"dmbd": "2,3-dimethylbutadiene, C6H10"}, "face": "Ru(0001)", "about": "Part of a network of reactions for the thermal atomic layer deposition of Ru on itself. The slab was cut from the crystal at rev-vdW-DF2's lattice (a = 2.711, c = 4.276 Å), and is 6.4 Å thick, with its lowest 50% of atoms held. In rev-vdW-DF2's tests of this slab with Cl, CO and an adatom, a finer k-mesh than the energies' moved an energy of adsorption by up to 0.01 eV (0.5%), a wider cell (where the site was the same) by 0.01 eV (0.6%), and more held layers by 0.07 eV (3.3%), where the percentages are of those energies' mean size.", "method": "Plane-wave PAW DFT in our DFT code. rev-vdW-DF2 made the structures and vibrations, from starts that learned potentials proposed, and r²SCAN+rVV10, optB88-vdW and RPBE are single points on those structures. optB88-vdW is close kin to rev-vdW-DF2, so their agreement shows little. RPBE has no dispersion, so it binds large fragments too weakly, to the slab and to each other. A star marks what is adsorbed. Energies are electronic, with no zero-point energy unless they say so. PET-MAD ran with D3 dispersion. The slab is Ru100, with its lowest 50 atoms held, in a cell of 1.59 nm² by 25 Å, with a dipole correction. Its k-mesh is 2×2 shifted for structures and 3×3 shifted for energies, which are extrapolated from a Gaussian smearing of 0.2 eV. Each energy had a search for lower electronic states. rev-vdW-DF2's also tested for a magnet, and the other methods have spin only where it found one. In a bond or a structure the slab's atoms are marked (s) and the layer's (l), and z is from the slab's highest atom under the layer alone. Atoms count as bonded within 1.22 times the sum of their covalent radii plus 0.1 Å, and hollows of different stacking aren't told apart. Wavenumbers are with the slab held still, so by the reduced mass the stretch of a bond to one of its atoms is too low, by up to about half where that atom is much the lighter. The layer is held still too, so the stretch of a heavy atom's bond to one of its light atoms can be several times too low. The layer's copies are spectators, and whatever the equation names is added to them. Every structure has that same count, which stay whole on the slab but are arranged anew, and its energy is taken against the layer alone, as its own search arranged it, which needn't be the lowest way. What is added can squeeze the spectators into the rest of a small cell, which can cost more than on a wide face at this coverage. Only a metal atom that is added, bare or in a complex, may bond to spectators, and not if one of its ligands is their like. Any other bond to one counts as another species, and so as another step. Whether such a layer would form, or last at a process's temperature, isn't tested here.", "the_layer_alone_in_rev-vdW-DF2": {"copies_by_their_bonds": {"C to 1 Ru (×2); C to 2 Ru; C to 3 Ru; H to 1 Ru (×2)": 1, "C to 1 Ru (×3); C to 3 Ru": 1}}, "known_errors": ["Against 9 binding energies of H, O and small molecules on Ru, Rh and Ir, derived from measurements, the mean absolute error was 0.33 eV (29% of the mean size) in rev-vdW-DF2, 0.49 (43%) in r²SCAN+rVV10, 0.33 (29%) in optB88-vdW and 0.29 (25%) in RPBE. In rev-vdW-DF2, all of them were too strong. RPBE's error is mostly that of NH₃ and two alkanes, which it binds too weakly or not at all. In rev-vdW-DF2, 7 differences between them of over 0.2 eV (0.61 on average) were 25% off, and 100% had the right sign. So rev-vdW-DF2 missed our pass mark (0.2 eV and 25%, with differences under 50% off and 85% right in sign). Trends between faces are barely tested. No measured case had a halogen, a precursor or a large ligand, or was on Mo or a compound.", "That check is of clean faces. Among spectators only two values were checked, water's binding among O on Ru and CO's barrier to burning among O on Rh (with 0.44 of a layer, against the measured 0.5), and the mean absolute error was 0.18 eV (20% of the mean size) in rev-vdW-DF2, 0.33 (37%) in r²SCAN+rVV10, 0.18 (21%) in optB88-vdW and 0.27 (30%) in RPBE. These are too few for a pass.", "A lower arrangement may exist. A fragment that is no step's reactant has seldom had such a start.", "Of 161 random states and tops on covered faces, a search twice as long from another seed found one lower by over 0.1 eV for 29 (18%), by 1.12 eV at most, and only a higher one for 25. It found one for 1 of the 2 that had none.", "In 14 random cases with no spin in the narrower cells, VASP's r²SCAN+rVV10 gave the saddles' heights over their two ends within 0.008 eV of this program's on average (1.0% of their mean size), and 0.04 eV at worst."], "search": "The learned potential PET-MAD relaxed 73 starts, and then 32 changes to the lowest. Some were set aside, as it bonded to a spectator (1 start). Another learned potential relaxed the lowest again. DFT relaxed 4 of the proposed structures.", "reaction": "2 CH4(g) + H2O(g) → CH3CH2O* + 2.5 H2(g)", "its_energy_eV": {"covered": {"rev-vdW-DF2": 0.83, "r²SCAN+rVV10": 0.87, "optB88-vdW": 0.72, "RPBE": 2.04, "range": "1.32 eV, 118% of their mean size (0.15 eV without RPBE)", "signs": "agree"}, "clean": {"rev-vdW-DF2": 0.7, "r²SCAN+rVV10": 0.72, "optB88-vdW": 0.62, "RPBE": 1.83}}, "rise_from_the_clean_face_eV": {"rev-vdW-DF2": 0.13, "r²SCAN+rVV10": 0.15, "optB88-vdW": 0.1, "RPBE": 0.2, "range": "0.10 eV, 69% of their mean size (0.05 eV without RPBE)", "signs": "agree"}, "in_rev-vdW-DF2": {"bonded": "O to 3 Ru", "bonded_on_the_clean_face": "O to 3 Ru", "bonds_to_the_slab_Å": {"O8–Ru(s)": [2.17, 2.17, 2.22]}, "own_bonds_Å": {"C1–H2": 1.1, "C1–H3": 1.1, "C1–H4": 1.1, "C1–C5": 1.51, "C5–H6": 1.1, "C5–H7": 1.11, "C5–O8": 1.44}, "bader_charge_e": -0.51, "bader_charges_e": {"C1": 0.01, "H2": 0.01, "H3": 0.0, "H4": 0.0, "C5": 0.49, "H6": 0.01, "H7": -0.0, "O8": -1.04}, "work_function_eV": {"the_layer_alone": 4.05, "with_it": 3.82}, "wavenumbers_cm-1": "31 84 105 176 224 298 308 473 794 864 1003 1070 1119 1248 1322 1349 1418 1427 1444 2893 2920 2947 2991 3000", "to_the_nearest_spectators_Å": ["H7–H(l) 2.74", "C5–H(l) 2.76"], "structure_Å": "C1 0.00 0.00 3.27; H2 0.13 -1.02 2.87; H3 0.08 -0.04 4.37; H4 0.81 0.63 2.88; C5 -1.35 0.56 2.87; H6 -2.17 -0.07 3.26; H7 -1.49 1.58 3.26; O8 -1.49 0.61 1.44; Ru(s) -1.55 -0.91 -0.10; Ru(s) -2.87 1.40 -0.12; Ru(s) -0.20 1.37 -0.12; H(l) -1.24 3.86 1.76; H(l) -3.99 1.36 2.77"}, "notes": ["Some of the clean face's values are from a cell of another width."], "run_times": ["a search for a fragment's layers with the learned potential PET-MAD (212 atoms): 4,407 s on 16 vCPUs (AMD EPYC).", "anneals by molecular dynamics, and relaxations with a learned potential, and not DFT (132 atoms): 113 s on one shared H100.", "relaxations with a learned potential, and not DFT, 2 runs (132 to 140 atoms): 1 to 3 s each on one shared H100.", "rev-vdW-DF2 relaxation of a slab in our DFT code, 8 runs (132 to 140 atoms): 158 to 547 s each on 16 vCPUs (AMD EPYC).", "a run of our DFT code that needed more memory (132 atoms): 815 s on 16 vCPUs (AMD EPYC).", "rev-vdW-DF2 single point on a slab in our DFT code, with a search for lower electronic states (132 atoms): 463 s on 32 vCPUs (AMD EPYC).", "a search for a fragment's poses with the learned potential PET-MAD (108 atoms): 538 s on 16 vCPUs (AMD EPYC).", "a search for a fragment's poses among spectators with the learned potential PET-MAD (140 atoms): 547 s on 16 vCPUs (AMD EPYC).", "r²SCAN+rVV10 single point on a slab in our DFT code, with a search for lower electronic states, 2 runs (132 to 140 atoms): 349 to 380 s each on 16 vCPUs (AMD EPYC).", "optB88-vdW single point on a slab in our DFT code, with a search for lower electronic states, 2 runs (132 to 140 atoms): 102 to 128 s each on 16 vCPUs (AMD EPYC).", "RPBE single point on a slab in our DFT code, with a search for lower electronic states, 2 runs (132 to 140 atoms): 95 to 103 s each on 16 vCPUs (AMD EPYC).", "rev-vdW-DF2 single point on a slab in our DFT code, with a search for lower electronic states, 2 runs (132 to 140 atoms): 83 to 1,772 s each on 16 vCPUs (AMD EPYC, Intel Xeon).", "rev-vdW-DF2 force constants of an adsorbate by finite differences in our DFT code, 2 runs (140 atoms): 831 to 840 s each on 16 vCPUs (AMD EPYC)."]}